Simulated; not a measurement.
{"property": "XPS core-level shifts at a defect", "host": "monoclinic ZrO₂", "formula": "ZrO2", "space_group": "P2_1/c", "defect": "Al on a site of Zr next to an interstitial H", "symbol": "Al_Zr–H_i(-2)", "charge": -2, "series": ["Core-level shifts of Al in monoclinic ZrO₂", "Core-level shifts of the host's atoms around a guest on a site of Zr next to an interstitial H in monoclinic ZrO₂"], "method": "Every value is calculated by DFT, and not measured, in the plane-wave PAW program VASP 6.6.1. The cell has 144 sites, on a lattice from r²SCAN in our DFT code, with one mean-value k-point, a cutoff of 410 eV and the PAW files Al_GW, H, O and Zr_sv. The start is the lowest state of this charge in an earlier search of many sites, shapes and spins, in r²SCAN and HSE06. Its relaxation is in the meta-GGA r²SCAN, as a closed shell. That state's bonds, charges and core levels are used to choose at most three atoms, within 5.5 Å of the defect. On that structure, r²SCAN, the screened hybrid HSE06 and the GGA PBEsol give each one's binding energy as the difference of two total energies (ΔSCF), without and with a whole core hole. Its electron leaves the cell, the valence electrons relax, and the atoms and the other core electrons are held. The hole has no spin, and there is no spin–orbit coupling. Such an energy holds a constant of the PAW file, so only its shift is given, from a reference in the same supercell. Our own code aligns each cell with the perfect one by its far atoms' core levels, and takes out the potential of a charged defect's images, as Kumagai and Oba's point charges (Phys. Rev. B 89, 195205) in the crystal's calculated static permittivity. Bader charges are from critic2, with the smooth valence density summed in the whole density's basins, so they can differ from all-electron ones. The warm-ups start from neutral atoms' density, which in a charged cell draws a harmless warning from VASP's mixer (BRMIX).", "definitions": "A positive shift is to a higher binding energy. It's that between two peaks of one sample, with one Fermi level, in the limit of few defects. A defect that moves the Fermi level also moves all the peaks together, which isn't counted. A charged defect's own potential is counted, with no screening by free carriers or by a nearby defect of the other sign. The initial-state part is from the Kohn–Sham core level in the ground state, and the screening part is the rest, which is negative where the electrons screen the hole better than at the reference. The final state is the one that an SCF with a closed shell reached, and there are no satellites, widths or intensities. Few atoms lie beside a dilute defect, so a shift doesn't show that its peak could be seen. A small v is a vacancy.", "lab_check": "This method missed its lab check, whose mark was a mean miss of 25%. On 36 shifts of a host's atom with one or two known bonds changed, r²SCAN's mean miss was 0.63 eV, or 56% of the measured shifts' mean size (59% in HSE06 and 52% in PBEsol). Of the 34 that were measured at 0.3 eV or more, it gave 33 the right sign and 1 almost no shift, but it gave the smaller shift of Si–H in silicon the wrong sign. All are lines of O, C, Si, Ge or As, so no metal's line was checked, and none was measured at a lone defect in a bulk crystal. They are of the same bond at a surface, at an interface or in a film, where its strain, screening and charge differ. Our shift was too large in 13 of the 14 where our defect was charged (mostly O–H), and too small in 15 of the 22 where it was neutral. On 6 shifts between two forms of a guest, mostly in heavily doped or implanted samples, r²SCAN's mean miss was 2.55 eV (89%), with every sign right. Most of that miss is from two shifts in SiO₂ between forms of opposite charge, which it made about 2.5 times too large.", "known_error": "In our tests in r²SCAN, a cell about twice as large moved 35 shifts at 16 charged defects by a mean 0.02 eV (1.5% of their mean size) and at most 0.08, and 12 shifts at 6 neutral ones by a mean 0.04 eV (6%) and at most 0.15, at a deep defect in silicon. A cutoff of 600 eV with harder PAW files for the light elements moved 20 shifts by a mean 0.01 eV (0.7%). Like atoms' core levels in the perfect cells differ by up to 0.04 eV, and mostly by under 0.01, so a shift of under 0.1 eV means little. Searching 61 defects again, with three times the random moves, found a lower state at 7 of their 183 stable charges (4%).", "notes": ["H has no core level.", "In our tests on a few gas molecules, the frozen core of this PAW file for Al put two Al 2p shifts a mean 0.15 eV (12%) off all-electron ΔSCF's in PySCF."], "lines": [{"line": "Al 2p", "atom": "Al2", "which": "the defect's own Al", "neighbours_in_r²SCAN": "5 O at 1.86 to 2.04 Å", "Bader_charge_in_r²SCAN_e": 2.51, "against": "the line of Al_Zr(-1) in the same crystal", "shift_eV": {"r²SCAN": -0.49, "HSE06": -0.5, "PBEsol": -0.47}, "agreement_between_methods": "The three methods agree on the sign. They span 0.03 eV, or 6% of their mean size.", "parts_in_r²SCAN_eV": {"initial_state": -0.49, "screening": 0.0}, "alignment_and_images_included_in_r²SCAN_eV": -0.13, "reference_sites_in_r²SCAN": [{"neighbours": "6 O at 1.86 to 2.14 Å", "Bader_charge_e": 2.52}]}, {"line": "O 1s", "atom": "O5", "which": "the O whose bonds the defect changes most, or one of several such, which is on or near a site of its own, 1.9 Å from the nearest part of the defect", "neighbours_in_r²SCAN": "1 Al at 1.87 Å and 3 Zr at 2.19 to 2.31 Å", "Bader_charge_in_r²SCAN_e": -1.43, "against": "the line of O on the same kind of site in the perfect crystal", "shift_eV": {"r²SCAN": -0.74, "HSE06": -0.79, "PBEsol": -0.68}, "shift_from_the_mean_line_of_all_its_sites_eV": {"r²SCAN": -0.51, "HSE06": -0.54, "PBEsol": -0.46}, "agreement_between_methods": "The three methods agree on the sign. They span 0.11 eV, or 15% of their mean size.", "parts_in_r²SCAN_eV": {"initial_state": -0.79, "screening": 0.05}, "alignment_and_images_included_in_r²SCAN_eV": -0.39, "reference_sites_in_r²SCAN": [{"is_this_atom's": true, "share": 0.5, "neighbours": "4 Zr at 2.15 to 2.27 Å", "Bader_charge_e": -1.36, "shift_from_the_mean_eV": 0.22}, {"share": 0.5, "neighbours": "3 Zr at 2.05 to 2.16 Å", "Bader_charge_e": -1.3, "shift_from_the_mean_eV": -0.22}]}, {"line": "Zr 3d", "atom": "Zr7", "which": "the Zr whose bonds the defect changes most, or one of several such, which is on or near a site of its own, 2.0 Å from the nearest part of the defect", "neighbours_in_r²SCAN": "1 H at 1.96 Å and 7 O at 2.10 to 2.34 Å", "Bader_charge_in_r²SCAN_e": 2.57, "against": "the line of Zr in the perfect crystal", "shift_eV": {"r²SCAN": -0.72, "HSE06": -0.79, "PBEsol": -0.7}, "agreement_between_methods": "The three methods agree on the sign. They span 0.09 eV, or 12% of their mean size.", "parts_in_r²SCAN_eV": {"initial_state": -0.53, "screening": -0.19}, "alignment_and_images_included_in_r²SCAN_eV": -0.38, "reference_sites_in_r²SCAN": [{"neighbours": "7 O at 2.05 to 2.27 Å", "Bader_charge_e": 2.66}]}], "structure_in_r²SCAN": {"shape": "One H lies between the sites, with 3 Zr at 1.96 to 2.21 Å and 4 O at 2.12 to 2.35 Å. One Al lies 0.39 Å from a 7-fold site of Zr, with 5 O at 1.86 to 2.04 Å. Those two atoms are 3.94 Å apart.", "largest_force_eV_per_Å": 0.03, "triplet_above_the_closed_shell_at_this_structure_and_k_point_eV": 3.7, "nearest_and_most_shifted_atoms": {"columns": "atom, x, y and z (Å from the defect's middle), Bader charge (e), and initial-state shift (eV; Al 2p, O 1s and Zr 3d) from its own site in the perfect crystal, or for one of the defect's own atoms from its reference", "rows": ["H1 1.334 -1.238 -0.749 -0.48 –", "Al2 -1.334 1.238 0.749 +2.51 -0.49", "O3 -2.876 0.194 0.779 -1.39 -0.57", "O4 -1.960 1.928 -0.866 -1.39 -0.52", "O5 -0.337 -0.157 -0.008 -1.43 -0.79", "O6 -2.169 2.621 1.744 -1.42 -0.52", "Zr7 1.491 0.690 -1.041 +2.57 -0.53", "O8 0.302 2.309 0.156 -1.43 -0.67", "Zr9 -0.614 -1.760 -1.475 +2.61 -0.37", "O10 0.387 -2.941 0.149 -1.35 -0.39", "O11 2.934 -0.532 -2.026 -1.29 -0.48", "Zr12 1.043 -1.316 1.437 +2.62 -0.37", "O13 2.282 0.201 0.842 -1.29 -0.22", "O14 0.406 -0.264 -2.766 -1.36 -0.19", "O15 -0.453 -0.226 2.544 -1.35 -0.82", "O16 0.913 -2.936 -2.526 -1.36 -0.35", "O17 0.202 2.404 2.879 -1.31 -0.90", "Zr18 0.680 0.788 4.091 +2.64 -0.53"]}, "references": {"Al_Zr(-1)": "One Al lies on a 7-fold site of Zr, with 6 O at 1.86 to 2.14 Å."}, "primitive_cell_Å": ["5.1534 0.0000 -0.0098", "0.0000 5.2249 0.0000", "-0.8617 0.0000 5.2606"], "supercell_matrix": [[-1, -2, -1], [1, -2, 1], [-2, 1, 1]], "nearest_image_Å": 12.5}, "run_times": ["r²SCAN relaxation in VASP, with core levels and a triplet's single point, 2 runs (144 to 145 atoms): 822 to 2,239 s each on 16 vCPUs (AMD EPYC).", "r²SCAN relaxation of the perfect cell in VASP, with core levels and Bader charges (144 atoms): 405 s on 16 vCPUs (AMD EPYC).", "r²SCAN single point in VASP, and its Bader charges in critic2, 3 runs (144 to 145 atoms): 170 to 312 s each on 16 vCPUs (AMD EPYC).", "r²SCAN single points without a core hole and with each, in VASP, from a semilocal warm-up, 4 runs (144 to 145 atoms): 380 to 1,394 s each on 16 vCPUs (AMD EPYC).", "HSE06 single point without a core hole, in VASP, from a semilocal warm-up, 3 runs (144 to 145 atoms): 1,295 to 1,433 s each on 16 vCPUs (AMD EPYC).", "HSE06 single point with a core hole, in VASP, from a semilocal warm-up, 7 runs (144 to 145 atoms): 694 to 1,271 s each on 16 vCPUs (AMD EPYC, Intel Xeon).", "PBEsol single points without a core hole and with each, in VASP, from a semilocal warm-up, 4 runs (144 to 145 atoms): 235 to 745 s each on 16 vCPUs (AMD EPYC, Intel Xeon).", "PBEsol single point without a core hole, in VASP, from a semilocal warm-up (144 atoms): 140 s on 16 vCPUs (AMD EPYC)."]}